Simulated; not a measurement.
{"formula": "KI", "space_group": "Fm-3m", "property": "the elastic constants, and the bulk, shear and Young's moduli", "method": {"name": "small strains, starting from the crystal as relaxed in rev-vdW-DF2", "program": "VASP 6.6.1", "run_in": "rev-vdW-DF2", "as_run": ["VASP strained the relaxed crystal, in rev-vdW-DF2."], "in_general": "The cell is strained slightly along each independent direction, its atoms are relaxed, and the elastic constants are read from the stresses, in the ground state's own method and magnetic order. The moduli are Hill's means for a dense polycrystal at 0 K. They say how a perfect crystal gives at first, and nothing of when it yields or breaks. Our DFT code, VASP or ABINIT gives the forces and stresses, and our own scripts fit the constants to them. Outside our DFT code they also relax the atoms, and they correct VASP's stress for its cutoff."}, "notes": ["VASP strained the relaxed crystal, in rev-vdW-DF2."], "caution": "Some of these results are doubtful; see the notes after them.", "values": {"bulk_modulus_in_GPa": 13, "shear_modulus_in_GPa": 7, "Young's_modulus_in_GPa": 17}, "structure": {"cell": {"a": 7.025}, "sites": [["K", "4a", 0, 0, 0], ["I", "4b", 0.5, 0.5, 0.5]], "relaxed_in": "rev-vdW-DF2", "starting_structure": "a measured one from the Crystallography Open Database"}, "notes_on_the_results": {"notes": ["Elastic constants in GPa (atoms relaxed under strains of about 1%): C₁₁ = 33.3, C₁₂ = 2.7, C₄₄ = 3.7.", "A polycrystal, by Hill's mean: bulk modulus 12.9 GPa, shear modulus 6.8 GPa, Young's modulus 17.3 GPa, Poisson's ratio 0.28. The crystal is so anisotropic that the mean is only a rough guide, since Reuss's and Voigt's bounds put the shear modulus between 5.3 and 8.3 GPa."]}, "run_times": {"this_calculation": ["The learned potential PET-OMat, finite-difference Hessian to precondition DFT's relaxation, 2 runs (2 atoms): 1 s each on 4 vCPUs (AMD EPYC).", "VASP, rev-vdW-DF2 relaxation in a fixed cell for the elastic constants, 2 runs (2 atoms, 6×6×6 k-mesh, 1 step): 18 to 37 s each on 16 vCPUs.", "Together these used 15 vCPU-minutes."]}}